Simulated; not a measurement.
{"formula": "SrSn3S4", "space_group": "Pm", "property": "point defect", "of": {"defect": "F on S's site", "site": ["S", "1a", 0.9171, 0, 0.7372]}, "method": {"name": "r²SCAN+rVV10 supercell at one k-point, searched from several starting structures in PBEsol, corrected for its size, and set against HSE06's band edges", "program": "VASP 6.6.1, with our DFT code for the band edges and the permittivity, and pydefect 0.10.1 for the correction"}, "notes": ["Charges from +1 to −1 were calculated, in a supercell of 48 atoms whose images lie 9.6 Å apart. There, at one mean-value k-point, away from Γ, VASP relaxed 13 defect structures with PBEsol, and then, with r²SCAN+rVV10, the best at each charge that the defect held. A relaxation stops, often at its first step in the second functional, once it is predicted to gain under 4 meV more in the first or 8 meV in the second, and that gain is counted. One that runs out of steps may have up to 50 meV left. The size correction (after Kumagai and Oba) uses a static permittivity of 20 to 37 by axis. Of three sites it is on the one that is lowest at a charge of +1, by 0.32 and 0.36 eV in PBEsol. Its other charges were started only there, and on another site its levels may differ. Of the four sites that S has, only three were calculated.", "F₂ is taken as no richer than at 1000 K and 1 bar, and all else is at 0 K.", "Only the nearest neighbours are listed, so longer bonds may be left out."], "caution": "Some of these results are doubtful; see the notes after them.", "structure": {"cell": {"a": 4.332, "b": 4.044, "c": 11.374, "beta": 92.04}, "sites": [["Sr", "1a", 0, 0, 0], ["Sn", "1a", 0.2075, 0, 0.5103], ["Sn", "1b", 0.5227, 0.5, 0.7302], ["Sn", "1b", 0.7185, 0.5, 0.2417], ["S", "1a", 0.3308, 0, 0.2518], ["S", "1a", 0.9171, 0, 0.7372], ["S", "1b", 0.4901, 0.5, 0.956], ["S", "1b", 0.8238, 0.5, 0.4628]], "relaxed_in": "r²SCAN+rVV10", "starting_structure": "a calculated one from the Open Quantum Materials Database"}, "values": {"host_band_gap_eV": 1.08, "stable_charges": [1, -1], "transition_levels": [{"charges": "+1/-1", "above_valence_band_eV": 0.8, "below_conduction_band_eV": 0.28}], "formation_energy_with_fermi_level_at_valence_band_top_eV": {"+1": 0.89, "-1": 2.49}, "formation_energy_with_fermi_level_in_mid_gap_eV": 1.43, "growth_for_these_energies": {"favours_the_defect": "most", "chemical_potentials_from_elements_at_0_K_eV": {"F": -4.45, "S": -1.04}, "in_equilibrium_with": ["the phases into which the crystal would decompose, in its place", "elemental Sn", "solid SrSnS₂ (structure by analogy)", "solid SrF₂ from the Materials Project"]}}, "ground_state": {"method": "r²SCAN+rVV10", "program": "our DFT code", "energy_above_hull_meV_per_atom": 32, "magnetic_order": "none"}, "notes_on_the_results": {"notes": ["Aligned by the mean electrostatic potential, HSE06's valence-band top lies 0.14 eV below r²SCAN+rVV10's, and its conduction-band bottom 0.07 eV above r²SCAN+rVV10's, whose gap is 0.87 eV with the supercell's settings. These values leave out spin–orbit coupling, which narrows the ground state's gap by 0.05 eV. Unless it is said below, a deep level stays put while those edges move, so its depth changes by that edge's shift.", "The level (+1/−1) takes more than one electron at once (negative U), and there the charge 0 lies 0.28 eV higher by a hydrogen-like estimate.", "At a charge of +1, it has 2 Sn at 2.36 to 2.57 Å and 1 Sr at 2.46 Å, where S had 3 Sn at 2.65 to 2.91 Å and 1 Sr at 3.00 Å (of which 1 Sn is now 3.76 Å away), and lies 0.6 Å off the site. At a charge of −1, it has 1 Sn at 2.25 Å and 1 Sr at 2.38 Å, where S had 3 Sn at 2.65 to 2.91 Å and 1 Sr at 3.00 Å (of which 3 Sn are now 3.18 to 3.51 Å away), and lies 1.2 Å off the site.", "These energies put the crystal 32 meV per atom above its competing phases of other formulas, so it is taken as level with them, which narrows the chemical potentials' range or fixes them.", "The remaining notes are on the crystal's structure and ground state.", "At its size, the gap in r²SCAN+rVV10 is typically 20 to 40% too narrow, by our tests, and can be under half the real one."], "on_the_method": {"known_error": "Twenty donors' levels were 0.15 eV from measured ones on average, but the seven deeper than 0.1 eV were 0.4 off and the worst 1.4; formation energies were 0.5 eV off for Schottky and Frenkel pairs, nearly all in halides, and a like calculation of neutral oxygen vacancies was 0.8 eV off."}}, "run_times": {"this_property": ["Our DFT code, r²SCAN single point (8 atoms, 50 k-points): 10 s on 4 vCPUs (Intel Xeon Platinum 8259CL).", "Our DFT code, r²SCAN single point (8 atoms, 196 k-points): 3 s on one H100 GPU.", "Our DFT code, r²SCAN single point with band energies, 4 runs (8 atoms, 50 k-points): from 8 s (bands at 19 k-points) to 20 s (bands at 27 k-points) on 4 vCPUs, summing to 49 s.", "Our DFT code, r²SCAN single point with band energies (8 atoms, 50 k-points, bands at 41 k-points): 3 s on one H100 GPU.", "Our DFT code, HSE06 single point with band energies (8 atoms, 105 k-points, bands at 7 k-points): 3.3 min on 16 vCPUs (AMD EPYC).", "Our DFT code, r²SCAN single point with band energies (8 atoms, 96 k-points, bands at 4 k-points): 11 s on 4 vCPUs (AMD EPYC).", "Our DFT code, r²SCAN DFPT Γ-point phonons, permittivity and Born charges with their ground state (8 atoms, 120 k-points, 360-point k-mesh for the density and further k-points of its own for the field's response): 2.1 min on 16 vCPUs (AMD EPYC).", "pydefect, finite-size charge corrections, 12 runs: 2 s each on 4 vCPUs (AMD EPYC), summing to 24 s.", "Its runs, timed or not, include those on the perfect crystal, and any on an element, but not those behind its hull of competing phases."]}}